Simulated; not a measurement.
{"formula": "RbSrNpBr6", "space_group": "P-31c", "property": "effective masses", "method": {"name": "r²SCAN+rVV10 without spin–orbit coupling or phonons, as the bare bands' conductivity masses, averaged over each edge's carriers at 300 K", "program": "The DFT code and BoltzTraP2 26.3.1"}, "notes": ["A carrier's mass is the harmonic mean over directions.", "The distance to the next band is the least at one k-point, among the states within 0.1 eV of the edge.", "The masses are averaged over magnetic domains.", "A density-of-states mass is that of one band with both spins which would hold as many carriers.", "The moments are held in their order, which a real crystal may have lost at 300 K. Another order, even of nearly the same energy, can halve or double a heavy mass.", "Values are capped at 50 mₑ. A heavier mass is only rough, and the interpolation's noise can make it far too light.", "In reality an actinide's 5f bands are much changed by spin–orbit coupling and by correlation, which are left out, so the figures for any edge that is made of them are only a rough guide.", "The remaining notes are on the crystal's structure and ground state.", "A partly filled 5f shell has several states in r²SCAN, and a calculation can end in one that is up to 0.1 eV per atom above the lowest, with another gap and another ranking of the magnetic orders.", "The ground state's moments on neptunium are the spins alone, without the orbital moments that spin–orbit coupling brings. The real moments on neptunium, and their order, may be quite different, or they may vanish.", "r²SCAN puts the filled 5f levels of neptunium too high and the empty ones too low, so the real gap may be much wider than r²SCAN's, as it was by 1.5 to 2 eV in our tests of three dioxides.", "With spin–orbit coupling a gap in r²SCAN+rVV10 is usually too narrow, so it needn't be nearer the real one than the gap without.", "r²SCAN+rVV10 can choose the wrong magnetic order, or give one to a crystal that really has none."], "caution": "Some of these results are doubtful; see the notes after them.", "values": {"electron_mass_mₑ": "over 50", "electron_masses_by_direction_mₑ": {"in the ab plane": "over 50", "along c": "over 50"}, "electron_density_of_states_mass_mₑ": 16, "effective_density_of_conduction_states_at_300_K_per_cm3": 1.6e+21, "conduction_bottom_at": "L", "distance_to_the_next_conduction_band_of_its_spin_eV": 0.0, "distance_to_the_conduction_bottom_of_the_other_spin_eV": 0.78, "hole_mass_mₑ": "over 50", "hole_masses_by_direction_mₑ": {"in the ab plane": "over 50", "along c": "over 50"}, "hole_density_of_states_mass_mₑ": 11, "effective_density_of_valence_states_at_300_K_per_cm3": 8.6e+20, "valence_top_at": "Γ", "distance_to_the_next_valence_band_of_its_spin_eV": 0.0, "distance_to_the_valence_top_of_the_other_spin_eV": 2.17}, "structure": {"cell": {"a": 7.772, "c": 13.752}, "sites": [["Rb", "2b", 0, 0, 0], ["Sr", "2c", "1/3", "2/3", 0.25], ["Np", "2d", "2/3", "1/3", 0.25], ["Br", "12i", 0.0132, 0.3775, 0.6292]], "relaxed_in": "r²SCAN+rVV10", "starting_structure": "a calculated one from the Alexandria database"}, "ground_state": {"method": "r²SCAN+rVV10", "program": "dft", "energy_above_hull_meV_per_atom": 70, "magnetic_order": "ferromagnetic", "kind_of_order_is_decided_in_this_method": false}, "notes_on_the_results": {"notes": ["Electrons, whose edge lies at L: 130 mₑ in the ab plane and 390 along c, with a harmonic mean of 160. Their density-of-states mass, that of one band with both spins which would hold as many carriers as all their valleys do, is 15.8 mₑ. At the edge's own wavevector, the next band of its spin lies 0.01 eV higher. Among the states within 0.1 eV of the edge, that vertical distance falls to zero. The other spin's edge lies about 0.78 eV higher.", "Holes, whose edge lies at Γ: 84 mₑ in the ab plane and 240 along c, with a harmonic mean of 110. Their density-of-states mass, that of one band with both spins which would hold as many carriers as all their valleys do, is 10.5 mₑ. At the edge's own wavevector, the next band of its spin lies 0.03 eV lower. Among the states within 0.1 eV of the edge, that vertical distance falls to zero. The other spin's edge lies about 2.17 eV lower.", "The gap of these bands, 1.91 eV, is well under HSE06's, 3.79, so their edges may be other states than the real ones, or have other shapes.", "The remaining notes are on the crystal's structure and ground state.", "The magnetic order is undecided, since the lowest states are too close to rank with confidence. The spins lie 7.7 Å or more apart and hardly couple, so they would be paramagnetic at all but the lowest temperatures.", "A distortion to a lower symmetry strains the crystal by up to 0.8% and shifts atoms by up to 0.03 Å, which is averaged out in the structure that is given."], "on_the_method": {"known_error": "We have no test on magnets or on bands as narrow as its electrons' and holes', whose masses depend strongly on the functional, and whose real carriers often hop as small polarons."}}, "run_times": {"this_property": ["r²SCAN+rVV10 single point with band energies, 5 runs (18 atoms, 60 k-points, spin-polarised): from 2.8 min (bands at 24 k-points) to 22 min (bands at 320 k-points) on 16 vCPUs (Intel Xeon), summing to 49 min.", "BoltzTraP2, band interpolation and Boltzmann transport (18 atoms, 14 bands, 29 irreducible k-points): 4 s on 4 vCPUs (Intel Xeon).", "Together these used 13 vCPU-hours."]}}